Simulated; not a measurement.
{"title": "GeCl₄(g) → GeCl₃* + Cl*, at an adatom and the nearest rest atom (bare Si and bare Si) on Si(111)-2×2 with adatoms", "sort": "dissociative adsorption", "process": "epitaxy on Si from the vapour, or its doping, pretreatment or contamination", "equation": "GeCl₄(g) → GeCl₃* + Cl*", "surface": "Si(111)-2×2 with adatoms: one adatom over a second-layer atom (the T4 site) and one rest atom in each 2×2 unit, as a model of the clean face's larger reconstruction. It is clean. The site is an adatom and the nearest rest atom (Si and Si), which are bare. In the equation, * marks a group on the surface.", "molecules": ["germanium tetrachloride"], "series": [{"series": "dissociative adsorption, as the reaction changes (crystal: Si; face: (111)-2×2 with adatoms; cover of the other sites: none; at an adatom and the nearest rest atom (bare Si and bare Si))", "what_changes": "the reaction", "here": "GeCl₄(g) → GeCl₃* + Cl*"}, {"series": "dissociative adsorption, as the crystal changes (reaction: GeCl₄(g) → GeCl₃* + Cl*; face: (111)-2×2 with adatoms; cover of the other sites: none; site: an adatom and the nearest rest atom)", "what_changes": "the crystal", "here": "Si, at an adatom and the nearest rest atom (bare Si and bare Si)"}], "method": {"slab": "The slab has 8 atomic layers, and was built at the bulk's r²SCAN+rVV10 lattice constants. Its lowest two layers are held, as is the underside's ending of H. The top's reconstruction and cover were chosen, and weren't tested against others. For this record DFT relaxed all but the 36 held atoms of the slab's 111 (Si₉₉H₁₂), in a periodic cell of 13.31 by 13.31 Å at 60° (1.54 nm²) that is 30 Å high. Any DFT that went into making the slab beforehand, as for its lattice constants, was done in our DFT code, another plane-wave PAW code.", "dft": "Plane-wave PAW DFT in VASP 6.6.1, with a cutoff of 500 eV, a 2×2 mesh of k-points shifted from Γ by 0.5 and 0.5 of a step, Gaussian smearing of 0.02 eV and a dipole correction. Each gas is one molecule in a box, at the same cutoff. The PAW datasets are VASP's Cl_h, Ge_d, H_GW and Si, whose projectors are applied in real space on slabs. Structures were converged on r²SCAN+rVV10's own forces, to 0.03 eV/Å unless a doubt says otherwise, by our optimiser, in which a learned potential only chooses the next point. Each energy is then a single point from a fresh start, with its total moment held at a whole number. Where a closed shell on a slab had orbitals that polarise easily, or a narrow gap, a start with opposed moments was tried too, and a triplet if that won, if the gap was narrow or, in r²SCAN+rVV10, if one atom had filled and empty levels close together. A molecule with a small gap was tried at other total moments. Other methods began from r²SCAN+rVV10's moments, and on a slab kept an open shell's total. The lowest state is given, and that search can miss a lower one. The values in HSE06-D3(BJ), rev-vdW-DF2 and RPBE are such single points on r²SCAN+rVV10's structures, and not those methods' own minima or saddles. RPBE has no dispersion term, so can put a state that dispersion binds, as it does a large adsorbed molecule, far too high. Short launches in RPBE start each run, seed its spins, and print the charges of r²SCAN+rVV10's orbitals, which they then hold still. Their energies and forces, of which VASP can warn, aren't used.", "search": "Paths were searched with the potential PET-MAD (PET-MAD-S 1.6, learned from r²SCAN without spin), with D3(BJ) added. From 4 choices of reacting atoms it relaxed 294 poses with the bonds half made, tried to climb from 21 of them to saddles, and drove the bonds from 30 other starts, and found 23 paths, repeats included. The choices were of these sorts: GeCl₃ goes to the Si adatom and Cl to the Si rest atom; GeCl₃ goes to the Si rest atom and Cl to the Si adatom. One of the lowest paths was then tried in DFT. A path, or another reaction altogether, may exist.", "zero_point_terms": "They are harmonic, from the vibrations of 16 atoms at and around the reacting bonds, with all the others held. Each is for r²SCAN+rVV10's own states, and needn't suit a method whose value is between others. DFT's are from central differences of 0.03 Å, which soften the turning of an X–H, so that a free H₂'s or HF's reads up to about 200i cm⁻¹. "}, "known_errors": ["This sort of step missed our check against measurements. Against 3 measured activation energies of hydrides' and HCl's sticking on Si(001) and Ge(001), with zero-point terms added and the lowest of our mechanisms for each, r²SCAN+rVV10 was off by 0.33 eV on average (98% of their mean size), and too low in each. On the same structures the error was 0.26 eV (77%) in HSE06-D3(BJ), 0.21 eV (62%) in rev-vdW-DF2, 0.19 eV (57%) in RPBE. An apparent activation energy of sticking is only a rough measure of the saddle's energy from the gas. These checks, and any counts of repeated searches, are from calculations in our DFT code, another code. On our DFT code's structures for 81 cases, VASP's barriers and energies differed from that code's by a mean 0.016 eV in r²SCAN+rVV10 (1.4% of their mean size), by 0.009 eV or less in HSE06-D3(BJ) and RPBE (under 1%), and by 0.031 eV in rev-vdW-DF2 (3%). In the 38 quickest of 64 cases that were repeated whole, r²SCAN+rVV10's values differed by a median 0.013 eV (1%). But three of those searches ended with another path or site, and had values up to fourfold, or 1.5 eV, apart.", "In 94 random steps of this kind, a second search with two to four times the tries found a path more than 0.1 eV lower, or one with no barrier, in 6, where barriers averaged 1.0 eV. Six slower ones hadn't ended, and neither search can find a mechanism that wasn't among its routes.", "In our DFT code, a finer k-mesh moved barriers and reaction energies by under 0.01 eV on average (under 1%), and by 0.17 eV at most.", "Energies are electronic ones, extrapolated to no smearing, with no zero-point, thermal or entropy terms and no spin–orbit coupling. They hold for this slab and coverage, and the slab's size wasn't varied for this case."], "reacting_bonds": {"where_the_product's_search_began": "GeCl₃ goes to the Si rest atom and Cl to the Si adatom", "bonds_to_form": ["Ge112–Si3", "Cl113–Si110"], "bonds_to_break": ["Ge112–Cl113"], "bonds_free_to_break_or_stay": ["Si110–Si4"]}, "outcome": "No path for this step was found, so the barrier is unknown. One search ended thus: “It reacted in another way first.” The product is the lowest that a separate search with the potential found, relaxed by DFT.", "values": [{"quantity": "barrier", "definition": "No path was found.", "eV": null}, {"quantity": "adsorption energy", "definition": "The energy of the adsorbed complex less that of the reactants apart. It's negative where the gas binds. In that state Si3–Ge112 formed already, though none of the step's bonds has parted. Only places near the reacting sites were searched.", "eV": {"r²SCAN+rVV10": -0.86, "HSE06-D3(BJ)": -1.03, "rev-vdW-DF2": -0.98, "RPBE": 0.22}, "agreement": "The slab's 3 methods with dispersion agree on the sign, and span 0.17 eV, or 20% of r²SCAN+rVV10's value. RPBE, without dispersion, has the opposite sign to r²SCAN+rVV10.", "zero_point_term_to_add_eV": {"r²SCAN+rVV10": 0.01}}, {"quantity": "reaction energy", "definition": "The energy of the surface after the step less that of the reactants apart. It's negative where the step releases energy.", "eV": {"r²SCAN+rVV10": -3.07, "HSE06-D3(BJ)": -3.39, "rev-vdW-DF2": -2.93, "RPBE": -2.01}, "agreement": "The slab's 3 methods with dispersion agree on the sign, and span 0.46 eV, or 15% of r²SCAN+rVV10's value. RPBE, without dispersion, has the same sign as r²SCAN+rVV10.", "zero_point_term_to_add_eV": {"r²SCAN+rVV10": 0.05}}], "notes": ["HSE06-D3(BJ)'s exact exchange is on VASP's coarser grid (PRECFOCK = Fast). "], "states": {"about": "All of these are r²SCAN+rVV10's, unless a key names another method. An atom's number is its place in the cell, and a bonded neighbour is any atom within about 1.3 times the sum of the covalent radii, which at a saddle can be a mere contact. Energies count from the surface before the step, with any arriving gas far away. A slab's gap and edges are those of the whole thin slab at its k-points, surface states and underside included, so they aren't the material's own. Those points omit Γ, so they can overstate even the slab's gap, and serve only to compare states. Where a molecule has no bound empty level, its LUMO is a state of its box. The dipole is the whole cell's, and is positive where its positive end is on top. Bader's charges are left out where their basins were doubtful, and on a slab with covalent bonds between like atoms, where their signs can mislead. Hirshfeld's are on another scale, and are usually several times smaller. ", "in_order": [{"state": "the surface before the step", "is": "a minimum", "lengths_Å": {"Si110–Si4": 2.47}, "bonded_neighbours_Å": {"Si3": "Si15 2.35, Si17 2.35, Si14 2.35", "Si4": "Si16 2.39, Si13 2.40, Si18 2.40, Si110 2.47", "Si110": "Si16 2.40, Si2 2.47, Si4 2.47, Si6 2.47"}, "hirshfeld_charges_e": {"Si3": -0.12, "Si4": 0.02, "Si110": 0.06}, "gap_eV": {"r²SCAN+rVV10": 0.79, "HSE06-D3(BJ)": 1.11}, "band_edges_from_the_vacuum_eV": {"r²SCAN+rVV10": {"highest_filled": -5.13, "lowest_empty": -4.33}, "HSE06-D3(BJ)": {"highest_filled": -5.27, "lowest_empty": -4.15}}, "dipole_e_Å": -0.23}, {"state": "the arriving gas", "is": "a molecule of GeCl₄", "lengths_Å": {"Ge112–Cl113": 2.12}, "bonded_neighbours_Å": {"Ge112": "Cl113 2.12, Cl114 2.12, Cl116 2.12, Cl115 2.12", "Cl113": "Ge112 2.12"}, "hirshfeld_charges_e": {"Ge112": 0.41, "Cl113": -0.1}, "homo_lumo_gap_eV": {"r²SCAN+rVV10": 5.27, "HSE06-D3(BJ)": 6.34}}, {"state": "the adsorbed complex", "is": "a minimum off the path, the lowest that was found with the gas whole, which may lie at another site", "energy_eV": -0.86, "lengths_Å": {"Ge112–Cl113": 2.3, "Ge112–Si3": 2.5, "Cl114–Si15": 3.34}, "bonded_neighbours_Å": {"Si3": "Si15 2.34, Si14 2.34, Si17 2.34, Ge112 2.50", "Si15": "Si3 2.34, Si5 2.39, Si1 2.39, Si27 2.40", "Ge112": "Cl115 2.19, Cl116 2.29, Cl113 2.30, Cl114 2.30, Si3 2.50", "Cl113": "Ge112 2.30", "Cl114": "Ge112 2.30"}, "hirshfeld_charges_e": {"Si3": 0.0, "Si15": 0.01, "Ge112": 0.3, "Cl113": -0.18, "Cl114": -0.18}, "gap_eV": {"r²SCAN+rVV10": 0.8, "HSE06-D3(BJ)": 1.13}, "dipole_e_Å": -1.16}, {"state": "the surface after the step", "is": "a minimum", "energy_eV": -3.07, "lengths_Å": {"Ge112–Si3": 2.39, "Cl113–Si110": 2.06, "Ge112–Cl113": 4.64, "Si110–Si4": 2.46}, "bonded_neighbours_Å": {"Si3": "Si15 2.33, Si17 2.33, Si14 2.33, Ge112 2.39", "Si4": "Si16 2.37, Si13 2.41, Si18 2.41, Si110 2.46", "Si110": "Cl113 2.06, Si2 2.46, Si4 2.46, Si6 2.46, Si16 2.66", "Ge112": "Cl114 2.16, Cl115 2.16, Cl116 2.16, Si3 2.39", "Cl113": "Si110 2.06"}, "hirshfeld_charges_e": {"Si3": 0.0, "Si4": 0.01, "Si110": 0.11, "Ge112": 0.29, "Cl113": -0.11}, "gap_eV": {"r²SCAN+rVV10": 0.71, "HSE06-D3(BJ)": 1.03}, "band_edges_from_the_vacuum_eV": {"r²SCAN+rVV10": {"highest_filled": -5.54, "lowest_empty": -4.83}, "HSE06-D3(BJ)": {"highest_filled": -5.7, "lowest_empty": -4.67}}, "dipole_e_Å": -0.6}]}, "structures": {"about": "Positions in Å of the reacting groups and the atoms that hold them, with the vacuum along +z. The slab is periodic in its plane, so two bonded atoms may be printed a cell apart. The minima and saddles are r²SCAN+rVV10's.", "the surface before the step": "Si2 8.93 0.10 17.56; Si3 5.55 1.92 18.17; Si4 12.10 1.92 17.56; Si6 8.93 3.75 17.57; Si13 13.24 -0.13 17.05; Si14 6.58 0.13 17.05; Si15 3.48 1.93 17.05; Si16 9.98 1.93 16.44; Si17 6.58 3.72 17.05; Si18 13.24 3.97 17.05; Si110 9.99 1.92 18.84", "the surface after the step": "Si2 9.02 0.17 17.65; Si3 5.55 1.92 17.64; Si4 12.01 1.92 17.64; Si6 9.01 3.68 17.65; Si13 13.20 -0.10 17.08; Si14 6.70 -0.01 17.02; Si15 3.31 1.93 16.99; Si16 9.99 1.93 16.41; Si17 6.70 3.85 17.01; Si18 13.20 3.95 17.08; Si110 10.00 1.92 19.06; Ge112 5.50 1.93 20.03; Cl113 10.02 1.92 21.12; Cl114 6.46 0.20 20.89; Cl115 6.48 3.65 20.89; Cl116 3.50 1.95 20.84"}, "run_times": ["relaxations with the learned potential PET-MAD and D3(BJ) (111 atoms): 51 s on 8 vCPUs (AMD EPYC).", "search for the step's paths with the learned potential PET-MAD and D3(BJ), 2 runs (116 atoms): 3,752 to 5,549 s each on 16 vCPUs (AMD EPYC).", "r²SCAN+rVV10 relaxation in VASP, with the learned potential PET-MAD choosing the steps, 8 runs (111 to 116 atoms): 884 to 4,026 s each on 32 vCPUs (AMD EPYC, Intel Xeon).", "r²SCAN+rVV10 single point in VASP, after a rough start in RPBE, 8 runs (111 to 116 atoms): 682 to 1,398 s each on 32 vCPUs (AMD EPYC, Intel Xeon).", "r²SCAN+rVV10 relaxation of a molecule in VASP, with the learned potential PET-MAD choosing the steps (5 atoms): 121 s on 8 vCPUs (AMD EPYC).", "r²SCAN+rVV10 single point of a molecule in VASP, after a rough start in RPBE (5 atoms): 112 s on 8 vCPUs (AMD EPYC).", "r²SCAN+rVV10 search for saddles and their ends in VASP, with the learned potential PET-MAD choosing the steps, 2 runs (116 atoms): 19,920 to 36,461 s each on 32 vCPUs (AMD EPYC, Intel Xeon).", "search for the lowest product with the learned potential PET-MAD and D3(BJ) (116 atoms): 319 s on 16 vCPUs (AMD EPYC).", "rev-vdW-DF2 single point of a molecule in VASP, after a rough start in RPBE (5 atoms): 62 s on 8 vCPUs (AMD EPYC).", "RPBE single point of a molecule in VASP, after a rough start in RPBE (5 atoms): 35 s on 8 vCPUs (AMD EPYC).", "HSE06-D3(BJ) single point of a molecule in VASP, after a rough start in RPBE (5 atoms): 48 s on 8 vCPUs (AMD EPYC).", "rev-vdW-DF2 single point in VASP, after a rough start in RPBE, 4 runs (111 to 116 atoms): 378 to 714 s each on 32 vCPUs (AMD EPYC, Intel Xeon).", "RPBE single point in VASP, after a rough start in RPBE, 4 runs (111 to 116 atoms): 223 to 621 s each on 32 vCPUs (AMD EPYC, Intel Xeon).", "HSE06-D3(BJ) single point in VASP, after a rough start in RPBE, 4 runs (111 to 116 atoms): 1,814 to 8,217 s each on 32 vCPUs (AMD EPYC).", "r²SCAN+rVV10 force constants by finite differences in VASP, 4 runs (111 to 116 atoms): 16,082 to 28,957 s each on 32 vCPUs (AMD EPYC, Intel Xeon).", "r²SCAN+rVV10 force constants by finite differences in VASP (5 atoms): 1,322 s on 8 vCPUs (Intel Xeon)."]}